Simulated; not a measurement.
{"material": "amorphous Si₄₀Al₂₅Ge₂₂B₁₃ oxide", "family": "silicate glasses and oxynitrides", "design": {"base": "Si", "second": "Al", "second_percent": 25, "third": "Ge", "third_percent": 22, "fourth": "B", "fourth_percent": 13, "nitrogen": 0}, "nominal_atomic_percent": {"Al": 8.9, "B": 4.63, "Ge": 7.83, "O": 64.41, "Si": 14.23}, "method": "One cell of this glass, which learned potentials quenched from the melt and DFT then relaxed. One cell's values scatter about the glass's. Springs kept the hot anions from pairing. So fast a quench leaves more disorder than a real glass has, and the composition may really crystallise or unmix. VASP then calculated the cells in r²SCAN+rVV10 at one k-point, without spin. A cell counts as relaxed if no force is over 0.15 eV/Å. A learned potential proposes how the ions follow a strain or a field, and directions in which it slides are pinned. That can leave one cell's modulus a fifth too high. The moduli are Voigt's averages, an upper bound. Neighbours are counted within 1.32 times the cation's usual distance to its three nearest anions, and their means are over the cations. The mean bond length averages each kind of bond's median. The formation energy is from the elements' crystals and molecules, whose runs had their own cutoff and k-meshes, with no correction. The electrons' responses are plain r²SCAN's. The spectrum is of independent electrons on a finer mesh, with the empty bands raised by HSE06's shift. Tauc's line is fitted where α is 30,000 to 200,000 per cm, and no gap is given where it ends well below the cells' lowest transitions. The index is at 633 nm, from ε∞ in a finite field, with that spectrum's dispersion.", "check_against_measurements": {"summary": "Against measurements on dense films and bulk glasses of oxides and oxynitrides, this method's mean error, and its root-mean-square error in a change, were: density 1% low and 5% (45 cases); Young's modulus 18% low and 21% (29 cases); index 1% high and 3% (34 cases); dielectric constant κ 3% low and 37% (76 cases); Tauc gap 13% low and 23% (31 cases, and 1 with no value). Over amorphous materials of all sorts, they were 1% high and 2% for 50 bond lengths, and 1% high and 13% for 53 coordination numbers. No formation energy or thermal conductivity was compared.", "properties": {"density": {"bar": "met", "least_change_taken_as_resolved": "12%"}, "Young's modulus": {"bar": "missed, with an error in a change of 21% (23% among films), against a bar of 11% and 64% for predicting no change", "least_change_taken_as_resolved": "26%"}, "refractive index": {"bar": "missed, with an error in a change of 4.1% among films, against a bar of 3.5% and 19% for predicting no change", "least_change_taken_as_resolved": "7%"}, "dielectric constant κ": {"bar": "missed, with an error in a change of 37% (45% among films), against a bar of 15% and 90% for predicting no change", "least_change_taken_as_resolved": "57%"}, "Tauc gap": {"bar": "missed, with an error in a change of 23%, against a bar of 9% and 39% for predicting no change", "least_change_taken_as_resolved": "26%"}, "mean bond length": {"bar": "missed, with an error in a change of 2.7% among films, against a bar of 2% and 22% for predicting no change", "least_change_taken_as_resolved": "4%"}, "mean coordination number": {"bar": "missed, with an error in a change of 13% (15% among films), against a bar of 10% and 69% for predicting no change", "least_change_taken_as_resolved": "17%"}}}, "caution": "Some of these results are doubtful; see the notes after them.", "atoms_in_the_cell": {"Al": 9, "B": 5, "Ge": 8, "O": 65, "Si": 14}, "density_g_per_cm3": 2.84, "youngs_modulus_gpa": 59.557, "mean_coordination": 3.861, "mean_bond_length_angstrom": 1.654, "formation_energy_ev_per_atom": -2.61, "static_dielectric_constant": 5.159, "refractive_index": 1.57, "tauc_gap_ev": 5.614, "bulk_modulus_gpa": 39.908, "shear_modulus_gpa": 23.798, "electronic_dielectric_constant": 2.432, "hse06_gap_between_levels_at_gamma_ev": 5.351, "failures": [], "structure_from_the_learned_potential": {"cubic_cell_side_angstrom": 11.079, "positions_angstrom": {"Al": [[8.298, 2.744, 0.394], [3.544, 6.407, 4.521], [8.976, 11.061, 7.339], [2.177, 2.819, 10.312], [4.357, 10.121, 8.575], [9.67, 6.961, 0.905], [4.244, 7.763, 2.349], [5.85, 9.687, 0.303], [0.743, 1.584, 7.83]], "B": [[9.594, 2.697, 2.899], [5.979, 5.466, 3.467], [7.672, 5.117, 5.171], [9.817, 6.397, 5.34], [4.551, 8.302, 6.402]], "Ge": [[2.676, 9.327, 4.851], [9.493, 9.774, 2.207], [5.399, 3.591, 1.422], [6.531, 9.832, 3.28], [5.937, 4.055, 7.245], [1.869, 5.691, 8.634], [1.163, 4.865, 5.782], [9.04, 9.399, 10.344]], "O": [[0.385, 8.846, 8.577], [10.754, 10.281, 3.312], [9.353, 7.658, 5.091], [1.198, 0.632, 1.772], [5.513, 6.654, 10.954], [8.039, 1.417, 7.456], [4.546, 2.144, 1.928], [4.33, 7.116, 5.87], [9.532, 10.474, 0.58], [2.393, 5.17, 4.606], [2.317, 10.595, 3.812], [9.369, 3.614, 8.408], [7.383, 7.432, 6.644], [3.067, 7.997, 3.726], [7.328, 8.745, 10.987], [0.459, 0.29, 8.948], [8.702, 2.295, 1.999], [7.012, 4.161, 5.869], [8.08, 6.247, 0.521], [3.447, 3.057, 9.153], [8.543, 9.911, 6.13], [0.235, 5.397, 9.263], [5.332, 0.019, 3.45], [2.544, 1.195, 10.693], [9.011, 5.294, 5.357], [6.105, 0.187, 0.948], [10.512, 1.119, 6.605], [8.057, 10.5, 2.904], [10.893, 5.803, 1.298], [7.244, 7.082, 9.115], [2.144, 7.123, 7.657], [9.921, 7.943, 10.54], [2.325, 1.635, 7.184], [3.092, 5.884, 9.826], [4.054, 9.503, 5.939], [5.533, 5.719, 7.689], [4.138, 4.581, 0.739], [3.334, 7.137, 1.062], [0.223, 3.41, 5.868], [6.997, 5.895, 4.248], [8.855, 10.136, 8.83], [0.071, 6.246, 5.656], [5.22, 8.428, 7.637], [9.42, 8.073, 2.223], [1.615, 9.888, 10.916], [4.798, 9.526, 10.086], [3.618, 10.742, 1.467], [8.376, 1.827, 10.033], [9.957, 3.781, 10.994], [4.854, 6.313, 3.287], [6.765, 8.726, 4.588], [0.67, 2.843, 9.15], [1.374, 8.995, 5.97], [10.692, 3.47, 2.521], [0.766, 1.41, 4.315], [2.038, 4.611, 7.292], [6.735, 3.469, 0.396], [4.612, 3.028, 6.83], [5.617, 8.823, 1.999], [4.54, 0.691, 8.176], [5.982, 4.24, 2.95], [6.777, 3.436, 8.617], [9.45, 2.313, 4.235], [1.408, 3.766, 0.483], [2.568, 9.693, 8.355]], "Si": [[1.182, 10.053, 9.379], [8.105, 2.507, 8.61], [0.028, 4.242, 1.141], [10.563, 3.943, 9.421], [2.256, 0.08, 0.679], [10.695, 2.064, 5.229], [8.056, 8.494, 5.607], [7.059, 7.059, 10.714], [4.905, 0.585, 1.948], [3.732, 2.082, 7.874], [1.565, 8.577, 7.515], [0.931, 0.199, 3.295], [3.993, 6.052, 0.077], [6.338, 7.105, 7.804]]}}, "structure_relaxed_by_dft": {"cubic_cell_side_angstrom": 11.055, "positions_angstrom": {"Al": [[8.3, 2.743, 0.383], [3.535, 6.38, 4.503], [8.963, 11.054, 7.319], [2.171, 2.8, 10.285], [4.346, 10.056, 8.56], [9.677, 6.96, 0.903], [4.228, 7.741, 2.332], [5.826, 9.651, 0.313], [0.735, 1.565, 7.822]], "B": [[9.566, 2.685, 2.894], [5.974, 5.452, 3.442], [7.66, 5.115, 5.16], [9.809, 6.385, 5.339], [4.543, 8.279, 6.382]], "Ge": [[2.67, 9.313, 4.826], [9.478, 9.766, 2.216], [5.387, 3.576, 1.4], [6.508, 9.82, 3.288], [5.901, 4.044, 7.232], [1.893, 5.678, 8.597], [1.167, 4.842, 5.772], [9.012, 9.405, 10.33]], "O": [[0.358, 8.814, 8.542], [10.74, 10.277, 3.323], [9.341, 7.646, 5.088], [1.189, 0.647, 1.763], [5.521, 6.642, 10.974], [8.046, 1.452, 7.404], [4.512, 2.14, 1.9], [4.327, 7.091, 5.846], [9.51, 10.484, 0.591], [2.393, 5.129, 4.583], [2.329, 10.604, 3.804], [9.34, 3.644, 8.389], [7.361, 7.402, 6.63], [3.056, 7.974, 3.708], [7.314, 8.729, 10.973], [0.426, 0.274, 8.935], [8.689, 2.272, 1.983], [6.972, 4.176, 5.86], [8.1, 6.228, 0.519], [3.451, 3.042, 9.139], [8.525, 9.892, 6.129], [0.259, 5.391, 9.244], [5.299, 0.025, 3.445], [2.515, 1.165, 10.639], [9.002, 5.279, 5.358], [6.088, 0.18, 0.946], [10.492, 1.095, 6.594], [8.044, 10.482, 2.931], [10.899, 5.804, 1.299], [7.23, 7.061, 9.103], [2.135, 7.102, 7.598], [9.915, 7.955, 10.52], [2.317, 1.606, 7.185], [3.131, 5.902, 9.768], [4.041, 9.484, 5.926], [5.497, 5.704, 7.692], [4.124, 4.565, 0.714], [3.31, 7.125, 1.046], [0.203, 3.4, 5.894], [6.999, 5.881, 4.214], [8.786, 10.144, 8.82], [0.092, 6.237, 5.652], [5.203, 8.412, 7.63], [9.409, 8.062, 2.226], [1.581, 9.84, 10.903], [4.761, 9.472, 10.084], [3.597, 10.706, 1.455], [8.377, 1.831, 9.995], [9.939, 3.784, 10.974], [4.843, 6.297, 3.266], [6.735, 8.711, 4.598], [0.663, 2.83, 9.13], [1.357, 8.994, 5.94], [10.66, 3.476, 2.525], [0.768, 1.443, 4.302], [2.058, 4.577, 7.272], [6.737, 3.475, 0.384], [4.601, 2.99, 6.806], [5.604, 8.8, 2.003], [4.535, 0.657, 8.174], [5.969, 4.222, 2.929], [6.75, 3.433, 8.605], [9.417, 2.31, 4.234], [1.415, 3.746, 0.486], [2.549, 9.656, 8.342]], "Si": [[1.164, 10.012, 9.358], [8.091, 2.523, 8.578], [0.04, 4.238, 1.147], [10.543, 3.948, 9.4], [2.232, 0.066, 0.669], [10.662, 2.061, 5.229], [8.039, 8.474, 5.602], [7.063, 7.041, 10.705], [4.88, 0.582, 1.94], [3.731, 2.049, 7.864], [1.541, 8.554, 7.479], [0.939, 0.223, 3.292], [3.992, 6.046, 0.07], [6.32, 7.082, 7.795]]}}, "notes_on_the_results": {"known_limit": "Over the 6 cells of amorphous Si₄₀Al₂₅Ge₂₂B₁₃ oxide, 2 of the 29 B atoms have only two neighbours. The learned potential's fast quench often leaves such atoms, so boron's coordination here, and the properties that depend on it, needn't be a real glass's."}, "run_times": ["melt and quench on the learned potential PET-MAD-S 1.6 (with VASP's single points, to correct its pressure), 6 runs (101 to 104 atoms): 4,538 to 8,718 s each on 4 vCPUs (AMD EPYC, Intel Xeon).", "r²SCAN+rVV10 relaxation in VASP, 6 runs (101 to 104 atoms): 668 to 5,391 s each on 16 vCPUs (AMD EPYC, Intel Xeon).", "r²SCAN response to a field in VASP, 4 runs (101 to 104 atoms): 979 to 2,448 s each on 16 vCPUs (AMD EPYC, Intel Xeon).", "r²SCAN response to a field in VASP (again, by damped steps, as the Born charges had missed their sum rule), 2 runs (101 to 104 atoms): 1,166 to 2,370 s each on 16 vCPUs (AMD EPYC, Intel Xeon).", "r²SCAN+rVV10 force constants in VASP, 4 runs (101 to 104 atoms): 956 to 1,632 s each on 16 vCPUs (AMD EPYC, Intel Xeon).", "r²SCAN+rVV10 elastic constants in VASP, 6 runs (101 to 104 atoms): 1,434 to 2,307 s each on 16 vCPUs (AMD EPYC, Intel Xeon).", "HSE06 levels in VASP, 4 runs (101 to 104 atoms): 176 to 245 s each on 16 vCPUs (AMD EPYC, Intel Xeon).", "r²SCAN optical spectrum in VASP, 4 runs (101 to 104 atoms): 424 to 931 s each on 16 vCPUs (AMD EPYC, Intel Xeon)."]}